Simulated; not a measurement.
{"material": "amorphous SiO₂/largely crystalline HfO₂ with an oxide layer of 75% Gd and 25% Zr", "family": "dipole layers between amorphous silica and largely crystalline hafnia", "design": {"dopant": "Zr", "codopant": "Gd", "share": 75}, "added_cations_1e14_per_cm2": {"Gd": 5.44, "Zr": 1.81}, "method": "Learned potentials made this structure. NEP89 quenched the two films, and PET-MAD relaxed them, and then, with every mass set to 25 u, melted the middle of the stack at 5000 K, held it at 3200 K for 4.5 ps, cooled it to 1400 K in 9 ps and then to 100 K, and relaxed it. r²SCAN in VASP at 420 eV (PAW, Γ point, dipole correction) then relaxed it for up to 12 steps, towards 0.12 eV/Å. Atoms tagged 0 stayed where the potentials put them, and those tagged 2 moved as one body. A threshold shift is the vacuum step of a blank, which is the same stack with a layer of HfO₂, less this stack's. The learned potential is poor for open 4f shells, so it melted Y in place of Gd, and only the DFT relaxation tells the two apart. There Gd is trivalent, with its 4f electrons held in the core, so their levels are left out of the gap. Our DFT code has no PAW file of Eu, Gd or Yb with 4f in the core, so VASP calculated these cells. The undoped ones are our DFT code's.", "check_against_measurements": "This method missed its check: for six elements, differences between mean shifts were 0.32 V off, where 0.25 was allowed and predicting no change gives 0.44. That supports a large change's direction, and not its size. The other quantities are unchecked. Measured with Gd alone, in other stacks: about −0.35 V from a cap of unknown dose, though +0.11 V without the gate's silicon overlayer (Caraveo-Frescas et al., Applied Physics Letters, 2012). No measured shift was compared for Zr.", "limits": "There is no silicon channel, gate metal or fixed charge, and the layer was put at the interface by hand. The potentials have no explicit long-range electrostatics. PET-MAD's energies favour large dipoles more than r²SCAN's do, so it probably exaggerates differences between layers. The slab's free faces can set its gap. The melt's height is fixed by an assumed volume for each oxide, which the added thickness mostly repeats.", "note": "This is one small glass. Its step scatters from glass to glass by 0.6 to 1.2 V, depending on the layer, so only the mean of many is a prediction. A state's shares are of its weight inside VASP's PAW spheres, and another division would give other shares.", "zero_of_the_shifts": "The blank only adds HfO₂ to HfO₂, which should shift nothing, yet its vacuum step lies 0.26 ± 0.05 V from that of the stack with no layer, for an unknown cause. So the zero of these shifts is unsure by about that much, and those from the blank were mostly more negative than the measured ones. This layer's mean shift is negative from the blank and positive from the stack with no layer, so the calculation doesn't show which way it moves a threshold.", "threshold_shift_of_all_cells_V": {"mean": -0.244, "standard_error": 0.07, "cells": 128, "mean_from_the_stack_with_no_layer": 0.021}, "r2SCAN": {"vacuum_step_hafnia_less_silica_eV": -1.796, "slab_gap_eV": 4.226, "highest_filled_state_shares": {"Si": 0.01, "O": 0.97, "Hf": 0.0, "Zr": 0.0, "Gd": 0.02}, "lowest_empty_state_shares": {"Si": 0.0, "O": 0.14, "Hf": 0.86, "Zr": 0.0, "Gd": 0.0}, "threshold_shift_V": -0.179, "largest_force_left_eV_per_angstrom": 0.43, "dopants": {"Gd": {"effective_coordination_number": 5.59, "oxygen_bond_angstrom": 2.318, "share_of_its_oxygens_on_Si": 0.52, "share_of_its_oxygens_on_Hf": 0.52}, "Zr": {"effective_coordination_number": 4.39, "oxygen_bond_angstrom": 2.046, "share_of_its_oxygens_on_Si": 0.6, "share_of_its_oxygens_on_Hf": 0.3}}, "Si_O_Si_bridges": 41, "oxygens_on_one_Si": 14, "O_O_bonds": 0}, "structure_from_the_learned_potentials": {"cell_angstrom": [10.5, 10.5, 29.0], "elements": "Si Si O O O Si O Si Si O O Si O O Si O O O O O O Si O O Si Si Si Si O O O Si O O O O Si O Si O O O O O Si O O O Si O O Si O Si O O Si O O O Si O Si O O O O O Si O Si O O O O Hf O Hf O Hf O O Hf O Hf Hf O O Hf O O O Hf O Hf O Hf O O O Hf O Hf O Hf Hf O Hf O O O O O O O O O O O O Hf O O O O Hf Hf O O Hf O O O Hf Hf Hf O Hf O O Hf O O O Zr O O O O O Gd O Gd O O O Gd Gd Gd O O O Gd Zr O", "tags": "011011000100011110110110101111011001110111111100100100111010000011000100212111112222122221121212211111221112212111212121221212121222212221112211111111111111111111111", "positions_angstrom": [[5.265, 9.789, 6.094], [7.654, 5.72, 9.193], [6.79, 6.414, 12.814], [4.364, 3.748, 6.499], [8.843, 5.376, 10.289], [6.497, 6.93, 14.329], [2.082, 4.79, 7.15], [4.171, 7.804, 8.108], [0.012, 1.104, 6.821], [4.326, 1.362, 12.269], [4.382, 6.175, 7.827], [0.307, 8.926, 5.83], [2.952, 1.602, 7.304], [9.7, 5.827, 14.817], [9.092, 9.238, 10.869], [7.051, 5.623, 15.252], [2.597, 8.434, 12.113], [5.263, 8.869, 7.472], [9.942, 3.171, 11.07], [8.552, 1.034, 13.503], [6.665, 4.502, 8.62], [3.712, 7.574, 11.236], [1.774, 2.933, 9.022], [0.81, 10.486, 5.933], [9.19, 2.081, 14.572], [8.231, 9.89, 6.067], [1.345, 9.486, 12.5], [6.673, 7.43, 11.546], [3.425, 5.991, 11.551], [2.547, 3.144, 11.817], [0.596, 0.721, 8.32], [4.568, 1.85, 13.82], [1.761, 7.375, 16.719], [3.448, 6.298, 5.459], [4.139, 8.991, 5.168], [7.828, 8.546, 11.657], [2.884, 1.506, 11.517], [6.45, 3.006, 10.799], [2.056, 1.378, 8.638], [1.79, 0.54, 12.233], [9.398, 8.261, 9.615], [1.195, 9.238, 14.097], [6.672, 6.697, 10.095], [5.743, 0.995, 14.53], [10.247, 4.493, 10.244], [2.291, 5.428, 14.68], [1.498, 8.148, 5.039], [10.365, 4.466, 8.626], [8.53, 4.852, 15.277], [6.758, 9.815, 5.408], [2.825, 8.132, 7.249], [5.64, 3.54, 9.54], [8.307, 6.558, 7.919], [2.994, 7.885, 5.642], [3.76, 7.967, 9.663], [2.882, 0.938, 9.977], [2.838, 4.576, 10.901], [8.932, 0.849, 6.458], [10.477, 9.153, 11.749], [9.318, 9.075, 5.141], [3.603, 5.219, 6.719], [0.397, 2.699, 6.711], [4.455, 2.186, 7.106], [5.073, 0.924, 6.269], [4.117, 4.153, 9.95], [1.283, 5.062, 10.632], [5.297, 2.321, 8.505], [10.45, 8.149, 7.248], [1.056, 3.74, 7.82], [5.166, 8.05, 11.78], [9.045, 8.014, 8.078], [8.076, 9.159, 7.5], [2.198, 5.719, 23.901], [3.162, 1.473, 14.657], [9.194, 5.719, 23.898], [9.145, 8.884, 18.312], [4.204, 7.501, 18.101], [3.98, 6.062, 19.716], [0.62, 4.65, 18.372], [7.504, 0.96, 19.918], [9.187, 2.91, 23.957], [2.193, 0.469, 23.907], [0.445, 1.761, 23.535], [0.449, 0.507, 21.952], [9.376, 3.317, 18.519], [9.2, 9.598, 22.438], [9.199, 0.47, 23.909], [0.444, 3.233, 22.149], [3.946, 7.009, 23.534], [7.527, 2.545, 18.52], [5.964, 9.681, 16.566], [5.696, 8.159, 23.961], [7.199, 5.926, 19.685], [5.691, 0.468, 23.894], [2.45, 8.676, 18.193], [7.454, 0.502, 21.951], [2.197, 4.346, 22.43], [9.093, 4.804, 20.056], [2.274, 4.618, 20.279], [3.828, 2.042, 18.277], [5.628, 3.312, 18.545], [5.712, 9.866, 20.329], [9.191, 4.344, 22.432], [7.432, 5.755, 21.951], [0.583, 5.972, 19.884], [3.905, 0.767, 19.933], [2.218, 7.147, 19.692], [5.689, 4.349, 22.434], [2.198, 2.911, 23.958], [7.555, 7.594, 18.523], [2.196, 8.161, 23.96], [0.578, 9.868, 18.123], [2.211, 9.839, 20.208], [5.655, 1.874, 20.059], [7.45, 8.479, 22.149], [9.347, 1.908, 20.1], [5.691, 5.717, 23.912], [9.335, 9.809, 20.231], [3.934, 0.5, 21.946], [2.154, 1.913, 20.125], [5.697, 9.59, 22.43], [5.688, 2.909, 23.958], [4.379, 3.485, 14.058], [3.947, 8.476, 22.141], [7.503, 10.182, 18.434], [3.941, 1.76, 23.527], [2.229, 3.3, 18.578], [3.943, 3.223, 22.133], [5.621, 4.601, 20.313], [7.445, 7.008, 23.536], [0.449, 8.479, 22.139], [0.45, 5.756, 21.946], [7.438, 3.229, 22.139], [0.515, 0.673, 19.809], [0.449, 7.013, 23.529], [2.198, 9.597, 22.432], [3.95, 5.752, 21.95], [5.82, 8.748, 18.626], [3.866, 4.682, 18.185], [2.131, 3.523, 16.415], [7.442, 1.763, 23.53], [9.201, 8.159, 23.961], [4.074, 9.996, 18.392], [6.537, 5.093, 18.038], [7.461, 10.138, 15.349], [2.665, 9.711, 16.303], [8.406, 3.499, 14.355], [5.46, 2.909, 16.584], [5.652, 7.182, 20.109], [7.186, 8.371, 14.501], [4.38, 0.739, 16.473], [0.336, 2.282, 14.51], [0.525, 10.5, 15.896], [9.045, 4.333, 16.753], [4.929, 6.917, 14.813], [8.703, 0.221, 10.488], [2.818, 7.806, 14.88], [8.225, 1.996, 11.478], [4.866, 4.821, 15.928], [9.149, 9.254, 16.304], [8.936, 1.265, 15.957], [10.159, 7.211, 18.715], [0.676, 5.585, 16.338], [2.176, 3.372, 14.475], [0.496, 2.079, 18.166]]}, "structure_after_r2SCAN": {"cell_angstrom": [10.5, 10.5, 29.0], "elements": "Si Si O O O Si O Si Si O O Si O O Si O O O O O O Si O O Si Si Si Si O O O Si O O O O Si O Si O O O O O Si O O O Si O O Si O Si O O Si O O O Si O Si O O O O O Si O Si O O O O Hf O Hf O Hf O O Hf O Hf Hf O O Hf O O O Hf O Hf O Hf O O O Hf O Hf O Hf Hf O Hf O O O O O O O O O O O O Hf O O O O Hf Hf O O Hf O O O Hf Hf Hf O Hf O O Hf O O O Zr O O O O O Gd O Gd O O O Gd Gd Gd O O O Gd Zr O", "tags": "011011000100011110110110101111011001110111111100100100111010000011000100212111112222122221121212211111221112212111212121221212121222212221112211111111111111111111111", "positions_angstrom": [[5.265, 9.789, 6.094], [7.654, 5.714, 9.179], [6.998, 6.298, 12.703], [4.364, 3.748, 6.499], [8.852, 5.41, 10.272], [6.952, 6.712, 14.276], [2.082, 4.79, 7.15], [4.171, 7.804, 8.108], [0.012, 1.104, 6.821], [4.336, 1.228, 12.108], [4.382, 6.175, 7.827], [0.307, 8.926, 5.83], [2.952, 1.602, 7.304], [10.106, 5.663, 14.633], [9.137, 9.229, 10.952], [7.482, 5.362, 15.09], [2.66, 8.393, 12.035], [5.263, 8.869, 7.472], [9.885, 3.191, 11.097], [9.073, 0.715, 13.836], [6.665, 4.502, 8.62], [3.762, 7.513, 11.196], [1.78, 2.933, 9.03], [0.81, 10.486, 5.933], [9.704, 1.931, 14.74], [8.231, 9.89, 6.067], [1.415, 9.412, 12.5], [6.724, 7.377, 11.525], [3.446, 5.945, 11.496], [2.582, 3.08, 11.802], [0.596, 0.721, 8.32], [4.748, 1.719, 13.611], [2.575, 7.15, 16.562], [3.448, 6.298, 5.459], [4.139, 8.991, 5.168], [7.822, 8.54, 11.654], [2.874, 1.429, 11.459], [6.52, 2.984, 10.812], [2.056, 1.378, 8.638], [1.768, 0.483, 12.172], [9.391, 8.349, 9.611], [1.528, 9.221, 14.105], [6.664, 6.709, 10.051], [6.05, 0.972, 14.132], [10.234, 4.493, 10.249], [2.554, 5.406, 14.407], [1.498, 8.148, 5.039], [10.365, 4.466, 8.626], [8.975, 4.662, 15.121], [6.758, 9.815, 5.408], [2.825, 8.132, 7.249], [5.686, 3.505, 9.555], [8.307, 6.558, 7.919], [2.994, 7.885, 5.642], [3.822, 7.98, 9.661], [2.876, 0.878, 9.93], [2.852, 4.523, 10.868], [8.932, 0.849, 6.458], [10.504, 9.001, 11.858], [9.318, 9.075, 5.141], [3.603, 5.219, 6.719], [0.397, 2.699, 6.711], [4.455, 2.186, 7.106], [5.073, 0.924, 6.269], [4.153, 4.098, 9.958], [1.296, 5.003, 10.632], [5.297, 2.321, 8.505], [10.45, 8.149, 7.248], [1.056, 3.74, 7.82], [5.195, 7.916, 11.858], [9.045, 8.014, 8.078], [8.076, 9.159, 7.5], [2.957, 5.514, 23.676], [3.446, 1.361, 14.612], [9.953, 5.514, 23.672], [9.946, 8.638, 18.214], [4.966, 7.288, 17.964], [4.734, 5.886, 19.551], [1.263, 4.322, 18.158], [8.184, 0.768, 19.704], [9.946, 2.704, 23.732], [2.952, 0.263, 23.682], [1.204, 1.555, 23.31], [1.208, 0.302, 21.726], [10.112, 2.925, 18.125], [9.96, 9.393, 22.212], [9.958, 0.265, 23.683], [1.203, 3.028, 21.923], [4.705, 6.804, 23.308], [8.215, 2.356, 18.37], [6.725, 9.559, 16.399], [6.454, 7.954, 23.735], [7.967, 5.694, 19.502], [6.45, 0.263, 23.668], [3.237, 8.436, 17.996], [8.213, 0.296, 21.726], [2.956, 4.141, 22.204], [9.839, 4.558, 19.835], [2.962, 4.406, 20.06], [4.534, 1.849, 18.057], [6.362, 3.15, 18.323], [6.495, 9.686, 20.121], [9.95, 4.139, 22.206], [8.191, 5.55, 21.726], [1.29, 5.666, 19.651], [4.634, 0.574, 19.712], [2.92, 6.903, 19.466], [6.448, 4.143, 22.208], [2.957, 2.706, 23.732], [8.351, 7.396, 18.411], [2.955, 7.956, 23.734], [1.375, 9.604, 17.994], [2.996, 9.635, 20.036], [6.352, 1.681, 19.828], [8.209, 8.274, 21.923], [10.114, 1.61, 19.745], [6.45, 5.512, 23.686], [10.166, 9.507, 20.064], [4.693, 0.294, 21.72], [2.882, 1.713, 19.904], [6.456, 9.385, 22.205], [6.448, 2.704, 23.732], [4.609, 3.374, 13.818], [4.706, 8.27, 21.915], [8.302, 9.946, 18.276], [4.7, 1.554, 23.302], [2.968, 3.116, 18.347], [4.702, 3.018, 21.907], [6.362, 4.402, 20.123], [8.204, 6.803, 23.31], [1.208, 8.274, 21.913], [1.209, 5.551, 21.721], [8.198, 3.024, 21.913], [1.308, 0.433, 19.607], [1.208, 6.807, 23.304], [2.957, 9.392, 22.206], [4.709, 5.547, 21.724], [6.586, 8.532, 18.454], [4.597, 4.484, 18.066], [2.91, 3.603, 16.234], [8.2, 1.557, 23.304], [9.96, 7.954, 23.735], [4.838, 9.782, 18.202], [7.283, 4.913, 17.883], [8.364, 9.758, 15.316], [3.389, 9.509, 16.12], [8.822, 3.244, 14.264], [6.124, 2.804, 16.364], [6.416, 6.981, 19.921], [7.854, 8.017, 14.522], [5.11, 0.577, 16.218], [0.804, 2.252, 14.524], [1.406, 10.624, 15.868], [9.595, 4.164, 16.569], [5.402, 6.776, 14.791], [8.812, 0.271, 10.772], [3.32, 7.712, 14.613], [8.229, 2.02, 11.806], [5.164, 4.631, 15.792], [9.987, 9.101, 16.225], [9.615, 1.327, 16.244], [10.936, 6.88, 18.334], [1.076, 5.615, 16.266], [2.538, 3.422, 14.267], [1.358, 1.77, 17.83]]}, "run_times": ["melt and quench of 2 cells with the learned potential PET-MAD, 64 runs (165 atoms): 2,067 to 12,737 s each on 4 vCPUs (AMD EPYC, Intel Xeon).", "r²SCAN relaxation in VASP, 128 runs (165 atoms): 1,001 to 4,158 s each on 16 vCPUs (AMD EPYC, Intel Xeon).", "HSE06 single point in VASP, 4 runs (165 atoms): 1,374 to 1,859 s each on 16 vCPUs (AMD EPYC, Intel Xeon)."]}